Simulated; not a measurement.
{"material": "β-Ga₂O₃/β-Al₁.₅In₀.₅O₃ on β-Ga₂O₃(001)", "family": "junctions of β-Ga₂O₃'s alloys", "design": {"substrate": "beta-Ga2O3", "face": "001", "first": "beta-Ga2O3", "second": "beta-Al1.5In0.5O3"}, "junction": "β-Ga₂O₃/β-Al₁.₅In₀.₅O₃ on β-Ga₂O₃(001)", "structure": "β-gallia", "substrate": "β-Ga₂O₃", "face": "(001)", "method": {"program": "dft", "version": "0.2.0 for most permittivities and relaxations of superlattices", "settings": "PAW at 520 eV. Each layer is relaxed in r²SCAN as a strained bulk crystal. Its band edges are those of a dielectric-dependent hybrid, which is PBE0 with its share of exact exchange set once to the inverse of the layer's electronic permittivity in r²SCAN. r²SCAN adds the shifts from a finer k-mesh and from spin–orbit coupling. The potentials at the atoms of an r²SCAN superlattice line up the two layers, whose middles are held while the interfaces relax, and the barriers are the mean of its two interfaces'."}, "check_against_measurements": {"summary": "The barrier for electrons was compared with 10 measured junctions of β-(Al,Ga)₂O₃ on β-Ga₂O₃ (Bhuiyan et al., 2020, 2021 and 2023; Wakabayashi et al., 2018), each a valence offset from photoemission plus measured gaps, with up to 52% Al, which was rounded to eighths. Its mean error was 0.07 eV in a value and 0.12 eV in a change between two junctions, but nine of the ten come from one laboratory and are uncertain by 0.15 to 0.2 eV, and four are on (100), which isn't offered here since its calculated value depends by up to 0.2 eV on where the alloy's cell is cut. The barrier for holes, on which the type of alignment rests, failed its check, and the face's effect, alloys with In or more Al, other substrates and the gaps are unchecked.", "properties": {"barrier for electrons": {"bar": "met", "least_change_taken_as_resolved": "0.2 eV"}}, "failed": {"barrier for holes": "an error in a change of 0.133 eV, against a bar of 0.06 and 0.125 for predicting no change"}}, "warnings": "An alloy is one small ordered cell, the interfaces are undoped, and the atoms don't vibrate. Whether a layer could be grown, or would relax its strain, separate or take another structure, is untested.", "definitions": "The barrier for electrons is the second layer's conduction edge less the first's, and that for holes is the first's valence edge less the second's. Of the four methods, the last is the result, and the only one that the check against measurements speaks of. The substrate only sets the lattice in the plane. Strain is positive under tension, against a lattice that in an alloy is interpolated linearly between calculated ones.", "barriers_from_the_first_layer_into_the_second_eV": {"r²SCAN": {"electrons": 0.773, "holes": -0.105}, "HSE06": {"electrons": 0.649, "holes": -0.069}, "dielectric-dependent hybrid": {"electrons": 0.812, "holes": 0.253}, "that hybrid with spin–orbit coupling": {"electrons": 0.813, "holes": 0.254}}, "calculated_alignment": "straddling (type I)", "layers": [{"material": "β-Ga₂O₃", "is_an_ordered_model_of_an_alloy": false, "strains_along_the_cell_vectors_in_the_plane_percent": [0.0, 0.0], "principal_strains_in_the_plane_percent": [0.0, 0.0], "strain_along_the_growth_percent": -0.01, "mean_bonds_A": {"Ga–O": 1.998, "Ga–O in tetrahedra": 1.844}, "electronic_permittivity_r2scan": 3.77, "share_of_exact_exchange": 0.265, "orbitals_of_the_edges_r2scan": {"valence": {"O 2p": 0.986, "Ga 4p": 0.005, "Ga 3d": 0.007}, "conduction": {"O 2s": 0.318, "O 2p": 0.009, "Ga 4s": 0.66, "Ga 4p": 0.012}}, "gap_eV": {"r²SCAN": 3.023, "HSE06": 4.17, "dielectric-dependent hybrid": 5.04, "that hybrid with spin–orbit coupling": 5.041}, "structure_before_relaxing_A": {"symbols": ["O", "O", "O", "O", "O", "O", "O", "O", "O", "O", "O", "O", "Ga", "Ga", "Ga", "Ga", "Ga", "Ga", "Ga", "Ga"], "cell": [[12.254, 0.0, 0.0], [0.0, 3.039, 0.0], [-1.386625, 0.0, 5.641077]], "positions": [[1.869381, 0.0, 0.620518], [7.996381, 1.5195, 0.620518], [5.721621, 0.0, 1.449757], [11.848621, 1.5195, 1.449757], [9.528103, 0.0, 2.465151], [3.401103, 1.5195, 2.465151], [1.339272, 0.0, 3.175926], [7.466272, 1.5195, 3.175926], [5.145753, 0.0, 4.19132], [-0.981247, 1.5195, 4.19132], [8.997993, 0.0, 5.020559], [2.870993, 1.5195, 5.020559], [7.65224, 0.0, 1.771298], [1.52524, 1.5195, 1.771298], [3.215135, 0.0, 3.869779], [9.342135, 1.5195, 3.869779], [10.866882, 0.0, 1.156421], [4.739882, 1.5195, 1.156421], [0.000493, 0.0, 4.484656], [6.127493, 1.5195, 4.484656]]}, "structure_after_relaxing_A": {"symbols": ["O", "O", "O", "O", "O", "O", "O", "O", "O", "O", "O", "O", "Ga", "Ga", "Ga", "Ga", "Ga", "Ga", "Ga", "Ga"], "cell": [[12.254, 0.0, 0.0], [0.0, 3.039, 0.0], [-1.386338, 0.0, 5.640738]], "positions": [[1.861229, -0.0, 0.615715], [7.988229, 1.5195, 0.615715], [5.726313, -0.0, 1.445238], [11.853313, 1.5195, 1.445238], [9.524832, -0.0, 2.462098], [3.397832, 1.5195, 2.462098], [1.34283, -0.0, 3.178639], [7.46983, 1.5195, 3.178639], [5.141349, -0.0, 4.1955], [-0.985651, 1.5195, 4.1955], [9.006433, -0.0, 5.025023], [2.879433, 1.5195, 5.025023], [7.636168, -0.0, 1.773907], [1.509168, 1.5195, 1.773907], [3.231494, -0.0, 3.866831], [9.358494, 1.5195, 3.866831], [10.86025, -0.0, 1.157464], [4.73325, 1.5195, 1.157464], [0.007411, -0.0, 4.483274], [6.134411, 1.5195, 4.483274]]}}, {"material": "β-Al₁.₅In₀.₅O₃", "is_an_ordered_model_of_an_alloy": true, "strains_along_the_cell_vectors_in_the_plane_percent": [-0.24, 0.13], "principal_strains_in_the_plane_percent": [-0.24, 0.13], "strain_along_the_growth_percent": 0.71, "mean_bonds_A": {"In–O": 2.14, "Al–O": 1.969, "Al–O in tetrahedra": 1.774}, "electronic_permittivity_r2scan": 3.22, "share_of_exact_exchange": 0.311, "orbitals_of_the_edges_r2scan": {"valence": {"O 2p": 0.969, "Al 3p": 0.02}, "conduction": {"O 2s": 0.283, "O 2p": 0.092, "In 5s": 0.323, "In 5p": 0.02, "Al 3s": 0.275, "Al 3p": 0.008}}, "gap_eV": {"r²SCAN": 3.691, "HSE06": 4.75, "dielectric-dependent hybrid": 6.106, "that hybrid with spin–orbit coupling": 6.107}, "structure_before_relaxing_A": {"symbols": ["O", "O", "O", "O", "O", "O", "O", "O", "O", "O", "O", "O", "In", "Al", "In", "Al", "Al", "Al", "Al", "Al"], "cell": [[12.254, 0.0, 0.0], [0.0, 3.039, 0.0], [-1.300396, 0.0, 5.625467]], "positions": [[1.878866, 0.0, 0.618801], [8.005866, 1.5195, 0.618801], [5.743782, 0.0, 1.445745], [11.870782, 1.5195, 1.445745], [9.565785, 0.0, 2.458329], [3.438785, 1.5195, 2.458329], [1.387819, 0.0, 3.167138], [7.514819, 1.5195, 3.167138], [5.209822, 0.0, 4.179722], [-0.917178, 1.5195, 4.179722], [9.074737, 0.0, 5.006666], [2.947737, 1.5195, 5.006666], [7.679316, 0.0, 1.766397], [1.552316, 1.5195, 1.766397], [3.274288, 0.0, 3.859071], [9.401288, 1.5195, 3.859071], [10.884559, 0.0, 1.153221], [4.757559, 1.5195, 1.153221], [0.069045, 0.0, 4.472247], [6.196045, 1.5195, 4.472247]]}, "structure_after_relaxing_A": {"symbols": ["O", "O", "O", "O", "O", "O", "O", "O", "O", "O", "O", "O", "In", "Al", "In", "Al", "Al", "Al", "Al", "Al"], "cell": [[12.254, 0.0, 0.0], [0.0, 3.039, 0.0], [-1.246663, 0.0, 5.663421]], "positions": [[1.683482, 0.0, 0.548775], [8.047202, 1.5195, 0.525741], [5.556255, 0.0, 1.445821], [11.84022, 1.5195, 1.429477], [9.773254, 0.0, 2.567718], [3.308078, 1.5195, 2.236022], [1.234083, 0.0, 3.095703], [7.699259, 1.5195, 3.427398], [5.451082, 0.0, 4.217599], [-0.832883, 1.5195, 4.233943], [9.323855, 0.0, 5.114646], [2.960135, 1.5195, 5.13768], [7.696657, 0.0, 1.880711], [1.418769, 1.5195, 1.678308], [3.31068, 0.0, 3.78271], [9.588568, 1.5195, 3.985113], [10.962471, 0.0, 1.193935], [4.691113, 1.5195, 1.126756], [0.044866, 0.0, 4.469486], [6.316225, 1.5195, 4.536665]]}}], "superlattice": {"thicknesses_A": {"β-Al₁.₅In₀.₅O₃": 14.2, "β-Ga₂O₃": 14.1}, "atoms_held": [1, 4, 7, 10, 13, 16, 19, 21, 23, 25, 26, 28, 31, 34, 37, 39, 41, 44, 46, 48, 51, 53, 54, 56, 58, 60, 63, 66, 69, 72, 75, 78, 80, 82, 85, 88, 91, 93, 95, 98], "structure_before_relaxing_A": {"symbols": ["O", "O", "O", "O", "O", "O", "O", "O", "O", "O", "O", "O", "O", "O", "O", "O", "O", "O", "O", "O", "O", "O", "O", "O", "O", "O", "O", "O", "O", "O", "In", "In", "In", "Al", "Al", "Al", "In", "In", "Al", "Al", "Al", "Al", "Al", "Al", "Al", "Al", "Al", "Al", "Al", "Al", "O", "O", "O", "O", "O", "O", "O", "O", "O", "O", "O", "O", "O", "O", "O", "O", "O", "O", "O", "O", "O", "O", "O", "O", "O", "O", "O", "O", "O", "O", "Ga", "Ga", "Ga", "Ga", "Ga", "Ga", "Ga", "Ga", "Ga", "Ga", "Ga", "Ga", "Ga", "Ga", "Ga", "Ga", "Ga", "Ga", "Ga", "Ga"], "cell": [[12.254, 0.0, 0.0], [0.0, 3.039, 0.0], [5.671497, 0.0, 28.260397]], "positions": [[1.683482, 0.0, 0.548775], [12.690819, 0.0, 6.212196], [11.444156, 0.0, 11.875617], [8.047202, 1.5195, 0.525741], [6.800539, 1.5195, 6.189162], [5.553876, 1.5195, 11.852583], [5.556255, 0.0, 1.445821], [4.309592, 0.0, 7.109242], [3.062929, 0.0, 12.772663], [11.84022, 1.5195, 1.429477], [10.593557, 1.5195, 7.092898], [9.346894, 1.5195, 12.756319], [9.773254, 0.0, 2.567718], [8.526591, 0.0, 8.231139], [7.279928, 0.0, 13.89456], [3.308078, 1.5195, 2.236022], [2.061415, 1.5195, 7.899443], [13.068752, 1.5195, 13.562864], [1.234083, 0.0, 3.095703], [12.24142, 0.0, 8.759124], [7.699259, 1.5195, 3.427398], [6.452596, 1.5195, 9.090819], [5.451082, 0.0, 4.217599], [4.204419, 0.0, 9.88102], [11.421117, 1.5195, 4.233943], [10.174454, 1.5195, 9.897364], [9.323855, 0.0, 5.114646], [8.077192, 0.0, 10.778067], [2.960135, 1.5195, 5.13768], [13.967472, 1.5195, 10.801101], [7.696657, 0.0, 1.880711], [6.449994, 0.0, 7.544132], [5.203331, 0.0, 13.207553], [1.418769, 1.5195, 1.678308], [12.426106, 1.5195, 7.341729], [11.179443, 1.5195, 13.00515], [3.31068, 0.0, 3.78271], [2.064017, 0.0, 9.446131], [9.588568, 1.5195, 3.985113], [8.341905, 1.5195, 9.648534], [10.962471, 0.0, 1.193935], [9.715808, 0.0, 6.857356], [8.469145, 0.0, 12.520777], [4.691113, 1.5195, 1.126756], [3.44445, 1.5195, 6.790177], [14.451787, 1.5195, 12.453598], [12.298866, 0.0, 4.469486], [11.052203, 0.0, 10.132907], [6.316225, 1.5195, 4.536665], [5.069562, 1.5195, 10.200086], [10.305403, 0.0, 17.594637], [8.919065, 0.0, 23.235375], [4.178403, 1.5195, 17.594637], [15.046065, 1.5195, 23.235375], [14.170487, 0.0, 18.42416], [12.784149, 0.0, 24.064898], [8.043487, 1.5195, 18.42416], [6.657149, 1.5195, 24.064898], [5.715006, 0.0, 19.44102], [16.582668, 0.0, 25.081758], [11.842006, 1.5195, 19.44102], [10.455668, 1.5195, 25.081758], [11.173342, 0.0, 14.516823], [9.787004, 0.0, 20.157561], [8.400666, 0.0, 25.798299], [5.046342, 1.5195, 14.516823], [15.914004, 1.5195, 20.157561], [14.527666, 1.5195, 25.798299], [14.971861, 0.0, 15.533684], [13.585523, 0.0, 21.174422], [12.199185, 0.0, 26.81516], [8.844861, 1.5195, 15.533684], [7.458523, 1.5195, 21.174422], [6.072185, 1.5195, 26.81516], [6.582945, 0.0, 16.363207], [5.196607, 0.0, 22.003945], [16.064269, 0.0, 27.644683], [12.709945, 1.5195, 16.363207], [11.323607, 1.5195, 22.003945], [9.937269, 1.5195, 27.644683], [3.826342, 0.0, 18.752829], [14.694004, 0.0, 24.393567], [9.953342, 1.5195, 18.752829], [8.567004, 1.5195, 24.393567], [13.062006, 0.0, 15.205015], [11.675668, 0.0, 20.845753], [10.28933, 0.0, 26.486491], [6.935006, 1.5195, 15.205015], [5.548668, 1.5195, 20.845753], [16.41633, 1.5195, 26.486491], [7.050424, 0.0, 18.136386], [5.664086, 0.0, 23.777124], [13.177424, 1.5195, 18.136386], [11.791086, 1.5195, 23.777124], [9.837923, 0.0, 15.821458], [8.451585, 0.0, 21.462196], [7.065247, 0.0, 27.102934], [3.710923, 1.5195, 15.821458], [14.578585, 1.5195, 21.462196], [13.192247, 1.5195, 27.102934]]}, "structure_after_relaxing_A": {"symbols": ["O", "O", "O", "O", "O", "O", "O", "O", "O", "O", "O", "O", "O", "O", "O", "O", "O", "O", "O", "O", "O", "O", "O", "O", "O", "O", "O", "O", "O", "O", "In", "In", "In", "Al", "Al", "Al", "In", "In", "Al", "Al", "Al", "Al", "Al", "Al", "Al", "Al", "Al", "Al", "Al", "Al", "O", "O", "O", "O", "O", "O", "O", "O", "O", "O", "O", "O", "O", "O", "O", "O", "O", "O", "O", "O", "O", "O", "O", "O", "O", "O", "O", "O", "O", "O", "Ga", "Ga", "Ga", "Ga", "Ga", "Ga", "Ga", "Ga", "Ga", "Ga", "Ga", "Ga", "Ga", "Ga", "Ga", "Ga", "Ga", "Ga", "Ga", "Ga"], "cell": [[12.254, 0.0, 0.0], [0.0, 3.039, 0.0], [5.671497, 0.0, 28.260397]], "positions": [[1.732634, 0.0, 0.644134], [12.690819, 0.0, 6.212196], [11.480964, 0.0, 11.883829], [8.059039, 1.5195, 0.4937], [6.800539, 1.5195, 6.189162], [5.567039, 1.5195, 11.821202], [5.529273, -0.0, 1.406645], [4.309592, 0.0, 7.109242], [3.012496, -0.0, 12.726846], [11.84652, 1.5195, 1.416741], [10.593557, 1.5195, 7.092898], [9.383855, 1.5195, 12.792162], [9.762654, -0.0, 2.568901], [8.526591, 0.0, 8.231139], [7.228731, -0.0, 13.807079], [3.324713, 1.5195, 2.239967], [2.061415, 1.5195, 7.899443], [13.078144, 1.5195, 13.692108], [1.240887, -0.0, 3.11555], [12.24142, 0.0, 8.759124], [7.688693, 1.5195, 3.407099], [6.452596, 1.5195, 9.090819], [5.457504, 0.0, 4.21876], [4.204419, 0.0, 9.88102], [11.420451, 1.5195, 4.222221], [10.174454, 1.5195, 9.897364], [9.323855, 0.0, 5.114646], [8.098267, 0.0, 10.777775], [2.960135, 1.5195, 5.13768], [13.926554, 1.5195, 10.806543], [7.676758, -0.0, 1.844369], [6.449994, 0.0, 7.544132], [5.120752, -0.0, 13.139111], [1.421944, 1.5195, 1.743099], [12.426106, 1.5195, 7.341729], [11.24152, 1.5195, 13.024226], [3.338587, 0.0, 3.78293], [2.064017, 0.0, 9.446131], [9.577309, 1.5195, 3.977709], [8.341905, 1.5195, 9.648534], [10.950256, -0.0, 1.205968], [9.715808, 0.0, 6.857356], [8.495843, 0.0, 12.511004], [4.669521, 1.5195, 1.06189], [3.44445, 1.5195, 6.790177], [14.386709, 1.5195, 12.483262], [12.298866, 0.0, 4.469486], [11.061947, 0.0, 10.137257], [6.316225, 1.5195, 4.536665], [5.063564, 1.5195, 10.185121], [10.33274, 0.0, 17.59945], [8.919065, 0.0, 23.235375], [4.153743, 1.5195, 17.598446], [15.046065, 1.5195, 23.235375], [14.170487, 0.0, 18.42416], [12.792212, 0.0, 24.076788], [8.043487, 1.5195, 18.42416], [6.659379, 1.5195, 24.042717], [5.715006, 0.0, 19.44102], [16.587513, -0.0, 25.099327], [11.842006, 1.5195, 19.44102], [10.444721, 1.5195, 25.06715], [11.113398, -0.0, 14.419056], [9.787004, 0.0, 20.157561], [8.388659, -0.0, 25.796192], [5.033923, 1.5195, 14.657805], [15.914004, 1.5195, 20.157561], [14.551108, 1.5195, 25.806419], [14.899664, -0.0, 15.487969], [13.585523, 0.0, 21.174422], [12.163002, -0.0, 26.792646], [8.889025, 1.5195, 15.579695], [7.458523, 1.5195, 21.174422], [6.083672, 1.5195, 26.773461], [6.630282, 0.0, 16.364966], [5.196607, 0.0, 22.003945], [16.155383, 0.0, 27.744146], [12.678269, 1.5195, 16.32245], [11.323607, 1.5195, 22.003945], [9.926978, 1.5195, 27.630372], [3.826342, 0.0, 18.752829], [14.723585, 0.0, 24.394613], [9.953342, 1.5195, 18.752829], [8.554656, 1.5195, 24.384629], [12.97041, -0.0, 15.127334], [11.675668, 0.0, 20.845753], [10.259892, -0.0, 26.458462], [7.007348, 1.5195, 15.221415], [5.548668, 1.5195, 20.845753], [16.422385, 1.5195, 26.553388], [7.057987, 0.0, 18.140025], [5.664086, 0.0, 23.777124], [13.161199, 1.5195, 18.111989], [11.791086, 1.5195, 23.777124], [9.875249, 0.0, 15.81897], [8.451585, 0.0, 21.462196], [7.049583, -0.0, 27.107694], [3.619567, 1.5195, 15.859917], [14.578585, 1.5195, 21.462196], [13.1629, 1.5195, 27.028827]]}}, "run_times": ["r²SCAN relaxation of a strained layer in the DFT code (20 atoms): 25 s on 16 vCPUs (AMD EPYC).", "r²SCAN bands and permittivity of a strained layer in the DFT code (20 atoms): 334 s on 16 vCPUs (AMD EPYC).", "r²SCAN, HSE06, dielectric-dependent hybrid and spin–orbit levels of a strained layer in the DFT code (20 atoms): 135 s on 16 vCPUs (Intel Xeon).", "r²SCAN relaxation of a strained layer in the DFT code (20 atoms): 19 s on 16 vCPUs (AMD EPYC).", "r²SCAN bands and permittivity of a strained layer in the DFT code (20 atoms): 83 s on 16 vCPUs (Intel Xeon).", "r²SCAN, HSE06, dielectric-dependent hybrid and spin–orbit levels of a strained layer in the DFT code (20 atoms): 45 s on 16 vCPUs (AMD EPYC).", "r²SCAN relaxation of the superlattice (100 atoms): 121 s on 16 vCPUs (Intel Xeon)."]}